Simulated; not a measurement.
{"formula": "LiCuI2", "space_group": "I-42d", "property": "orbital make-up of the electronic states", "method": {"name": "r²SCAN+rVV10, with Löwdin's projections of the states", "program": "our DFT code", "known_error": "In our tests on 61 crystals, our DFT code and VASP agreed within 0.05 eV on a centre and 1 point on a share nine times in ten, but another choice of orbitals often changes a share by 10 to 60% of itself, and typically moves a centre by 0.1 eV, or by 0.3 for an early metal's d and 0.7 for a metal's p."}, "notes": ["Our DFT code projects the states on free atoms' orbitals, made orthogonal by Löwdin's method, and our own script averages over energy, so counts and shares are approximate.", "A shell's centre is the mean energy of the middle 80% of its filled states, over all its element's atoms, and its marks are the means around their 10% and 90% points. Its count includes its share of the bonds, so a formally empty shell has one too.", "Energies are from the valence-band top, and states are counted down to −12 eV, or −17 for I 5p. A shell may have gaps between its marks, so its centre is a mean and needn't be a level. Weight in a distant band can pull a mark far out, and the centre too.", "The shares of the highest filled and the lowest empty state are means over any states that are degenerate with them. Those within 0.3 eV can differ, since a flatter band nearby can outweigh that state.", "These states are calculated without spin–orbit coupling, which would split I 5p.", "The remaining notes are on the crystal's structure and ground state.", "r²SCAN binds monovalent Cu in halides too weakly against divalent Cu and the metal, by 0.3 to 0.5 eV for each Cu atom in our tests against measurement. So it makes the real CuCl, CuBr and CuI unstable, and halides with less Cu too stable.", "r²SCAN+rVV10 puts Cu's and Ag's filled d levels too high, so such a compound's gap is typically 1 to 2 eV too narrow, and can close.", "With spin–orbit coupling a gap in r²SCAN+rVV10 is usually too narrow, so it needn't be nearer the real one than the gap without."], "caution": "Some of these results are doubtful; see the notes after them.", "structure": {"cell": {"a": 6.181, "c": 12.207}, "sites": [["Li", "4a", 0, 0, 0], ["Cu", "4b", 0, 0, 0.5], ["I", "8d", 0.2674, 0.25, 0.125]], "relaxed_in": "r²SCAN+rVV10", "starting_structure": "a calculated one from the Alexandria database"}, "values": {"filled_shells": {"Cu 3d": {"electrons_per_atom": 9.9, "centre_eV": -1.15, "lower_mark_eV": -3.0, "upper_mark_eV": -0.4}, "I 5p": {"electrons_per_atom": 5.6, "centre_eV": -3.15, "lower_mark_eV": -4.5, "upper_mark_eV": -1.0}}, "shares_within_0.3_eV_of_the_valence_band_top_percent": {"Cu 3d": 62, "I 5p": 36, "the rest": 2}, "shares_within_0.3_eV_of_the_conduction_band_bottom_percent": {"I 5p": 6, "the rest": 94}, "shares_of_the_highest_filled_state_percent": {"Cu 3d": 57, "I 5p": 42, "the rest": 1}, "shares_of_the_lowest_empty_state_percent": {"I 5p": 2, "the rest": 97}}, "ground_state": {"method": "r²SCAN+rVV10", "program": "our DFT code", "energy_above_hull_meV_per_atom": 30, "magnetic_order": "none"}, "notes_on_the_results": {"notes": ["The rest of the states lies in shells that aren't named, such as most elements' outer s, or in no orbital, as between the atoms. At the conduction-band bottom it is so large that the named shells are a poor description. Most metals' empty p shells aren't projected on, so their neighbours' counts and shares take in part of that weight."]}, "run_times": {"this_property": ["Our DFT code, r²SCAN+rVV10 single point with density of states (8 atoms, 5×5×5 k-mesh, 10×10×10 k-mesh for the density of states): 28 s on 16 vCPUs (Intel Xeon)."]}}